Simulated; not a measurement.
{"formula": "Mg3(BO3)2", "space_group": "Pnnm", "property": "point defect", "of": {"defect": "Li on Mg's site", "site": ["Mg", "2a", 0, 0, 0]}, "method": {"name": "r²SCAN supercell at one k-point, searched from several starting structures in PBEsol, relaxed in VASP, given its energies by single points in our DFT code, corrected for its size, and set against HSE06's band edges", "program": "VASP 6.6.1 for the supercells' structures, with our DFT code for their energies, our DFT code for the band edges and the permittivity, and pydefect 0.10.1 for the correction", "known_error": "Twenty-four acceptors' levels were 0.26 eV from measured ones on average, and mostly too deep, and localised holes were up to 0.8 eV too deep; formation energies were 0.5 eV off for Schottky and Frenkel pairs, nearly all in halides, and a like calculation of neutral oxygen vacancies was 0.8 eV off. All those tests but the oxygen vacancies' had VASP's energies for the supercells, and not our DFT code's. The cells weren't relaxed again in our DFT code, which would usually change the energies only slightly. A capture's relaxation and emission peak are more sensitive to that."}, "notes": ["Charges from +1 to −1 were calculated, in a supercell of 88 atoms whose images lie 10.0 Å apart. There, at one mean-value k-point, away from Γ, VASP relaxed nine defect structures with PBEsol, and then, with r²SCAN, the best at each charge that the defect held. A relaxation stops, often at its first step in the second functional, once it is predicted to gain under 4 meV more in the first or 8 meV in the second, and that gain is counted. One that runs out of steps may have up to 50 meV left. The size correction (after Kumagai and Oba) uses a static permittivity of 7.0 to 7.4 by axis. Of two sites it is on the one that is lowest at a charge of −1, by 0.45 eV in PBEsol. Its other charges were started only there, and on another site its levels may differ.", "The remaining notes are on the crystal's structure and ground state.", "The gap in r²SCAN is typically 20 to 30% too narrow, by our tests."], "caution": "Some of these results are doubtful; see the notes after them.", "structure": {"cell": {"a": 4.499, "b": 5.39, "c": 8.411}, "sites": [["Mg", "2a", 0, 0, 0], ["Mg", "4f", 0, 0.5, 0.1867], ["B", "4g", 0.4539, 0.2555, 0], ["O", "4g", 0.2508, 0.6793, 0], ["O", "8h", 0.2019, 0.7044, 0.3609]], "relaxed_in": "r²SCAN", "starting_structure": "a measured one from the Crystallography Open Database"}, "values": {"host_band_gap_eV": 7.27, "stable_charges": [0, -1], "further_charges_may_be_stable": true, "transition_levels": [{"charges": "0/-1", "above_valence_band_eV": 2.0, "below_conduction_band_eV": 5.27, "kind": "hole localised at the defect"}], "formation_energy_with_fermi_level_at_valence_band_top_eV": {"0": 1.09, "-1": 3.09}, "formation_energy_with_fermi_level_in_mid_gap_eV": -0.55, "growth_for_these_energies": {"favours_the_defect": "most", "chemical_potentials_from_elements_at_0_K_eV": {"Li": -2.85, "Mg": -4.91}, "in_equilibrium_with": ["O₂ gas at 1000 K and 1 bar", "solid LiBO₂ from the Materials Project", "solid LiMgBO₃ from our own calculations"]}, "unpaired_electrons": {"0": 1, "-1": 0}, "capture_of_a_carrier": {"charge_before": 0, "captures": "electron", "zero_phonon_line_eV": 5.27, "relaxation_energy_eV": 1.28, "mean_phonon_energy_meV": 94, "huang_rhys_factor": 13.7, "classical_barrier_to_nonradiative_capture_eV": 3.11, "emission_peak_if_radiative_eV": 3.99, "emission_width_at_300_K_eV": 0.84}}, "ground_state": {"method": "r²SCAN", "program": "our DFT code", "energy_above_hull_meV_per_atom": 0, "magnetic_order": "none"}, "notes_on_the_results": {"notes": ["Aligned by the mean electrostatic potential, HSE06's valence-band top lies 0.90 eV below r²SCAN's, and its conduction-band bottom 0.19 eV above r²SCAN's, whose gap is 6.18 eV with the supercell's settings. Unless it is said below, a deep level stays put while those edges move, so its depth changes by that edge's shift.", "The formation energies and levels are from single points in our DFT code with r²SCAN, at the same k-point, on the structures that VASP relaxed: the perfect cell's and the defect's at charges of +1, 0 and −1, and also as the trapped hole distorts it. The elements' energies are our DFT code's too, as the chemical potentials are. The structures, the spins, the orbitals that decide which states count and the relaxation that follows a capture are VASP's. So are r²SCAN's own gap and band edges above, and the energy by which the perfect crystal traps a carrier, which therefore compares only roughly with the energies here.", "At the level (0/−1) the hole is localised on a single O (one with 1 B, 1 Li and 2 Mg neighbours). Its energy is taken from the orbital that it empties, in the distorted cell with that orbital filled, since r²SCAN would spread it out, and moves with the valence-band top from r²SCAN to HSE06. It isn't known whether the defect can turn positive, since no starting structure put a second hole into the first one's distortion.", "At a charge of −1, it has 6 O at 2.13 Å and 2 B at 2.45 Å, where Mg had 6 O at 2.06 to 2.09 Å and 2 B at 2.46 Å. At a charge of 0 the defect has the localised hole. 69% of its orbital is on one O, with 24% in all on two more O nearby. The first O's bond to B, of 1.38 Å, lengthens by 0.03 Å, its 2 bonds to Mg, of 2.01 to 2.06 Å, lengthen by between 0.11 and 0.15 Å, and its bond to Li, of 2.13 Å, lengthens by 0.31 Å.", "At a charge of 0 the defect can capture an electron from the conduction-band bottom, which frees 5.27 eV. The atoms then move, by 1.5 amu^½ Å in mass-weighted distance, and give 1.28 eV to phonons, so the emission peaks at 3.99 eV. Of that relaxation, 0.44 eV is the correction for the cell's size, mostly for the ions' polarisation beyond it. The motion and its forces are only those within the cell. By the forces that set off that motion, the phonons' mean energy is 94 meV, and so the Huang–Rhys factor is 14. That makes the band 0.82 eV wide at half its height in the cold, and 0.84 eV at 300 K. The two states' parabolas cross 3.1 eV up, which is the classical barrier to capture without light. Any error in HSE06's gap passes into these energies. Stiff modes rule the phonons' mean energy, so the Huang–Rhys factor is a lower bound. The electron is taken from its band's edge, though by this method it first traps itself in this crystal, by perhaps 1.39 eV, which would lower the zero-phonon line by as much. In our tests in GaN, this method's emission peaks were 0.15 to 0.9 eV too low.", "By this method a hole also traps itself in the perfect crystal, by 0.85 eV, so no more than the rest of its depth binds it to the defect.", "O₂ is taken as no richer than at 1000 K and 1 bar, and all else is at 0 K. With the Fermi level less than 4.18 eV below the conduction-band bottom its energy is below zero, so it would form until it had pushed the Fermi level back.", "Only the nearest neighbours are listed, so longer bonds may be left out. HSE06 often makes so wide a gap too narrow, by a few tenths of an eV or, in the widest, by over 2 eV, so levels may lie further from one edge or both than is given, and one just inside the true gap may be missed. The edges' error also passes into the formation energies of charged states, and of those with a shallow or localised carrier."]}, "run_times": {"this_property": ["Our DFT code, r²SCAN single point (22 atoms, 48 k-points): 7 s on 4 vCPUs (AMD EPYC).", "Our DFT code, HSE06 single point with band energies (22 atoms, 32 k-points, bands at 1 k-point): 38 s on 16 vCPUs (AMD EPYC).", "Our DFT code, r²SCAN single point with band energies (22 atoms, 108 k-points, bands at 4 k-points): 11 s on 4 vCPUs (AMD EPYC).", "Our DFT code, r²SCAN DFPT Γ-point phonons, permittivity and Born charges with their ground state (22 atoms, 48 k-points, further k-points of its own for the field's response): 25 s on 16 vCPUs (AMD EPYC).", "pydefect, finite-size charge corrections, 17 runs: 2 to 3 s each on 4 vCPUs, summing to 44 s.", "Our DFT code, r²SCAN single point, 5 runs (88 atoms, 1 k-point): from 16 s to 55 s (spin-polarised) on 4 vCPUs (Intel Xeon), summing to 2.2 min.", "Our DFT code, r²SCAN single point with band energies (22 atoms, 108 k-points, bands at 14 k-points): 13 s on 4 vCPUs (Intel Xeon).", "Its runs, timed or not, include those on the perfect crystal, and any on an element, but not those behind its hull of competing phases."]}}